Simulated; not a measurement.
{"series": "Guests put into the same voids of amorphous Ti₄₂Si₈N₅₀, in which only the guest changes", "guest": "Hf", "host": "amorphous Ti₄₂Si₈N₅₀", "what": "One extra Hf atom, put in turn into each cell's roomiest void and the roomiest that lies 4.5 Å or more from that, and the lowest way that was found out of the place in which it comes to rest. That can be the site of a host atom, which it has pushed away. These are single hops, often uphill or with neighbours moving too, and not a path across the film.", "method": "Plane-wave PAW DFT in our DFT code, in neutral cells at the host's own lattice, with a Gaussian smearing of 0.1 eV and no vibrational terms. r²SCAN relaxed the atoms to about 0.025 eV/Å, and ran climbing-image elastic bands to 0.06, at the one k-point (¼, ¼, ¼) and without the program's default test that a top has only one unstable direction. Its energies are single points with a search for lower electronic states, on a shifted 2×2×2 mesh, with a smooth cutoff centred on 510 eV, and are extrapolated to no smearing. PBEsol and RPBE have the same structures, scaled to the host's volume in that functional, with no relaxation or search of their own, so a very low barrier can come out negative. They start from r²SCAN's state, or for a foreign guest from V to Ni afresh, with a moment on it.", "search": "The learned potential PET-MAD-S 1.6 let the guest fall, up to six times, to any lower state that it found within 2 Å or behind a barrier under 0.3 eV. It then pulled it in up to 16 directions until it rested in a well 2 Å or more away, and relaxed up to six of those paths. r²SCAN ran up to four of the lowest. From r²SCAN's start, another learned potential then made bands to up to 32 points around the guest, and r²SCAN ran up to three of the lowest. Where r²SCAN met a lower start, both searches proposed again from there, for up to six rounds in all. r²SCAN's lowest band from the last start that moves the guest 1.8 Å or more is given, with any that ends in a well preferred.", "definitions": "The solution energy is the cell's with the guest, less the host's and that of an atom of the guest's element. Where the host relaxed to a lower state once the guest was taken out, that state is the reference (host_settled_by_eV). The barrier is the path's top over its start, and the top over the element is the sum of those two. Any settling of the glass along the path counts in its top and end. An element's reference is its crystal, relaxed in each functional: hexagonal close-packed Hf. A rate is (kT/h) exp(−barrier/kT), with that prefactor assumed, for a guest that is already at the start. It ignores the hop back, and so is no rate of diffusion. Neighbours lie within 0.45 Å of the sum of the two covalent radii. Charges and volumes are Bader's, and are null where the program warned of unstable basins at or beside the guest, and for Be, whose charges proved erratic. Moments are Hirshfeld's, and in a host that is otherwise no magnet a small one on the cell alone may be an artefact. atoms_near lists those within 3.6 Å of the guest, by their x, y and z from it in Å. band is at the one k-point, and gives each image's distance of the guest from its start in Å, and its energy in eV. Of the other bands, an unfinished one was usually stopped as too high, so its top is no saddle, and one to no well ends under 0.05 eV below its top. band's_warnings are the program's own codes. estimated_change_at_a_relaxed_volume_eV comes from the pressures and the bulk modulus, and isn't included in any value.", "lab_check": "This missed its check. It rests on three loose measurements of Cu's activation energy, with a mark of 25% on average. The last probably includes the energy of solution, and our mean top over the element is 58% under it. We found no value that we could use for amorphous Ta–N, Ta–Si–N, Ti–Si–N, W–N or a carbide. In 32 scored cases in metallic glasses the same barrier was on average 53% off, and too low in all. So these single hops' barriers and rates shouldn't be taken for those of long-range diffusion. No solution energy was checked.", "known_errors": "Sites differ, so in nitrides and carbides a case's mean solution energy has a standard error of about 0.24 eV (34% of its typical size), and its mean barrier one of 0.23 eV (18%). In other hosts those are 0.16 eV (26%) and 0.18 eV (16%). A missed path leaves a barrier too high, and a missed site leaves a solution energy too high and usually its barrier too low. A settling of the glass that no run exposed counts as binding, and leaves a solution energy too low. The later rounds of the search lowered the first round's top by over 0.1 eV in 161 of 791 voids. In 5% of hops the motion across the top is chiefly the host's, so the barrier of the guest's own step may differ. In 15 cases, a search twice as hard from another seed moved 90 solution energies by a mean of 0.24 eV (31% of their mean size): 22 down and 14 up by over 0.1 eV, and at worst by 2.0. It moved 88 barriers by a mean of 0.29 eV (22% of their mean size): 22 down and 24 up by over 0.1 eV, and at worst by 2.5. It moved those 15 cases' mean barriers by a mean of 0.16 eV (12% of their mean size). Going from the one k-point to the mesh moved 1309 barriers of voids and vacancies by a mean of 0.05 eV (5% of their mean size), and a 3×3×3 mesh then moved 16 voids' barriers by a mean of 0.02 eV (1% of their mean size). VASP's r²SCAN, on the same structures, differed from 23 barriers by a mean of 0.005 eV (0.5% of their mean size). The test of a top's order left 13 voids' barriers unchanged, 12 of them in metallic glasses. Three more, in trial cells of nitrides, gave no comparison, as the repeat found a lower start. No larger cell was tried.", "the_host": {"cells": "3 periodic cells with no surface, chosen from four or five for a low energy and no strong Bragg peak, though so small a cell can be partly ordered or demixed. Learned potentials quenched them from the melt (NEP89, under 1 GPa, at about 100 and 400 K/ps; PET-MAD-S 1.6 at about 200 K/ps), with springs to keep hot anions from pairing. The learned PET-MAD-S 1.6 annealed each briefly and kept whichever of 560 or more local disturbances, swaps of unlike atoms among them, lowered it, and r²SCAN relaxed it to about zero stress. Such a glass can still settle further, and a deposited film can be more porous, less pure or crystalline.", "atoms_in_a_cell": {"N": 60, "Si": 10, "Ti": 50}, "in_r²SCAN_without_spin": {"density_g_cm3": 4.37, "one_cell's_rough_bulk_modulus_GPa": 180, "states_at_the_Fermi_level_per_eV_and_atom": 0.34, "mean_Bader_charges_e": {"N": -1.82, "Si": 1.97, "Ti": 1.79}}}, "over_the_voids": {"solution_energy_eV": {"count": 6, "mean": {"r²SCAN": -1.42, "PBEsol": -1.91, "RPBE": -1.09}, "r²SCAN's_range": [-2.67, -0.38], "r²SCAN's_standard_error": 0.4, "methods'_agreement_beyond_0.05_eV": {"on_each_member's_sign": {"agree": 6, "disagree": 0}, "on_each_pair's_order": {"agree": 13, "disagree": 0, "too_close_to_tell": 2}}}, "barrier_eV": {"count": 5, "mean": {"r²SCAN": 1.85, "PBEsol": 1.68, "RPBE": 1.7}, "r²SCAN's_range": [1.19, 2.17], "r²SCAN's_standard_error": 0.17, "methods'_agreement_beyond_0.05_eV": {"on_each_member's_sign": {"agree": 5, "disagree": 0}, "on_each_pair's_order": {"agree": 6, "disagree": 3, "too_close_to_tell": 1}}}, "top_over_the_element_eV": {"count": 5, "mean": {"r²SCAN": 0.22, "PBEsol": -0.39, "RPBE": 0.44}, "r²SCAN's_range": [-0.74, 1.15], "r²SCAN's_standard_error": 0.33, "methods'_agreement_beyond_0.05_eV": {"on_each_member's_sign": {"agree": 4, "disagree": 1}, "on_each_pair's_order": {"agree": 9, "disagree": 1}}}}, "voids": [{"cell": 1, "solution_energy_eV": {"r²SCAN": -0.87, "PBEsol": -1.21, "RPBE": -0.45}, "barrier_eV": {"r²SCAN": 2.03, "PBEsol": 1.9, "RPBE": 1.78}, "top_over_the_element_eV": {"r²SCAN": 1.15, "PBEsol": 0.69, "RPBE": 1.34}, "end_over_start_eV": {"r²SCAN": 1.31, "PBEsol": 1.02, "RPBE": 1.01}, "barrier_in_VASP_on_the_same_structures_eV": {"r²SCAN": 2.05}, "log10_of_the_hop's_rate_per_s": {"100 °C": {"r²SCAN": -14.5, "PBEsol": -12.8, "RPBE": -11.2, "spread": 3.3}, "400 °C": {"r²SCAN": -2.0, "PBEsol": -1.1, "RPBE": -0.2, "spread": 1.8}}, "in_r²SCAN": {"start's_distance_from_the_void_Å": 0.4, "at_the_start": {"neighbours": {"N": {"count": 7, "shortest_Å": 2.16, "mean_Å": 2.37}, "Si": {"count": 3, "shortest_Å": 2.71, "mean_Å": 2.89}, "Ti": {"count": 8, "shortest_Å": 2.8, "mean_Å": 3.31}}, "charge_e": 2.22, "volume_Å³": 11.6, "moment_μB": 0.0, "atoms_near": "N -1.82 -1.07 0.44; N -1.16 1.73 -0.74; N 0.33 -1.36 -1.80; N 1.64 1.04 -1.42; N 0.56 -1.13 2.07; N -0.54 1.44 1.96; N 2.12 0.67 1.44; Si 0.74 0.52 2.55; Ti -2.39 1.00 1.06; Si 1.64 -0.39 -2.41; Ti -1.20 -2.53 -1.02; Si 2.74 1.30 -0.07; Ti 0.55 2.92 -0.89; Ti -0.62 -2.65 1.74; N 2.73 -1.78 -0.04; Ti 2.56 -1.44 1.80; N -2.35 -0.63 -2.52; Ti 1.64 -2.92 -1.11"}, "host_atoms_displaced_over_1_Å_at_the_start": {}, "rise_in_the_cell's_pressure_on_insertion_GPa": 0.69, "estimated_change_at_a_relaxed_volume_eV": {"solution_energy": -0.01, "barrier": -0.04}, "at_the_top": {"neighbours": {"N": {"count": 5, "shortest_Å": 1.99, "mean_Å": 2.24}, "Ti": {"count": 8, "shortest_Å": 2.77, "mean_Å": 3.29}}, "charge_e": 2.23, "volume_Å³": 12.5, "moment_μB": 0.0, "cell's_moment_μB": 0.1, "atoms_near": "N -1.37 1.12 0.91; N 1.05 0.41 -1.74; N 0.93 -1.79 0.50; N -1.99 -1.10 -0.92; N 1.24 0.60 2.21; Ti 0.10 -1.16 2.51; Ti 2.55 -1.09 -0.98; Ti -2.80 0.87 -0.55; N -1.65 1.37 -2.30; Ti -1.23 -0.68 -2.81; N -0.16 -2.38 -2.40; Si -1.48 -2.82 -1.28; Si 2.32 1.51 -2.11; Ti -0.50 -3.30 1.07; N 3.54 -0.08 0.29; Ti -2.44 0.51 2.58"}, "moving_most_across_the_top": "the guest", "at_the_end": {"neighbours": {"N": {"count": 6, "shortest_Å": 2.06, "mean_Å": 2.27}, "Si": {"count": 1, "shortest_Å": 2.91, "mean_Å": 2.91}, "Ti": {"count": 8, "shortest_Å": 2.68, "mean_Å": 3.12}}, "charge_e": 2.08, "volume_Å³": 11.7, "moment_μB": 0.0}, "jump_Å": 2.7, "neighbours_left_behind": 12, "other_atoms_that_moved_over_1_Å": ["Ti 2.6"], "band": [[0.0, 0.0], [0.4, 0.43], [0.9, 1.58], [1.2, 1.88], [1.4, 1.55], [1.5, 1.1], [1.5, 1.18], [2.1, 1.89], [2.6, 1.49], [2.7, 1.31], [2.7, 1.21]], "other_bands'_tops_eV": ["2.74", "2.72 (unfinished)", "2.76 (unfinished)", "2.83 (unfinished)", "2.94 (unfinished)"], "moved_with_spin": false, "rise_in_the_cell's_pressure_from_start_to_top_GPa": 0.86}}, {"cell": 1, "solution_energy_eV": {"r²SCAN": -1.58, "PBEsol": -1.95, "RPBE": -1.21}, "barrier_eV": {"r²SCAN": 1.93, "PBEsol": 1.46, "RPBE": 2.05}, "top_over_the_element_eV": {"r²SCAN": 0.35, "PBEsol": -0.49, "RPBE": 0.84}, "end_over_start_eV": {"r²SCAN": 0.95, "PBEsol": 0.6, "RPBE": 1.11}, "log10_of_the_hop's_rate_per_s": {"100 °C": {"r²SCAN": -13.1, "PBEsol": -6.9, "RPBE": -14.8, "spread": 7.9}, "400 °C": {"r²SCAN": -1.3, "PBEsol": 2.2, "RPBE": -2.2, "spread": 4.4}}, "in_r²SCAN": {"start's_distance_from_the_void_Å": 0.5, "at_the_start": {"neighbours": {"N": {"count": 5, "shortest_Å": 2.08, "mean_Å": 2.18}, "Si": {"count": 1, "shortest_Å": 2.89, "mean_Å": 2.89}, "Ti": {"count": 11, "shortest_Å": 2.92, "mean_Å": 3.28}}, "charge_e": 2.11, "volume_Å³": 12.2, "moment_μB": 0.1, "cell's_moment_μB": 0.7, "atoms_near": "N 1.15 0.89 -1.48; N -1.83 -0.10 -1.17; N 0.09 -2.15 -0.28; N 0.97 0.60 1.87; N -0.57 2.15 0.46; Si 2.63 0.08 -1.18; Ti -1.39 1.17 2.28; Ti -1.48 -1.98 -1.59; Ti -2.25 1.87 -0.62; Ti -0.50 0.58 -2.94; N 2.59 -1.65 -1.06; Ti 0.47 3.03 -1.14; Ti 1.03 2.70 1.55; Ti 1.91 -2.71 0.66; Si 2.73 0.75 1.87; Ti -3.38 -0.66 0.43; N -3.09 1.14 1.19; N 3.47 0.37 0.37; Ti -0.95 -3.20 1.15; N 0.81 -2.50 2.39; N -0.12 -1.44 -3.29"}, "host_atoms_displaced_over_1_Å_at_the_start": {}, "rise_in_the_cell's_pressure_on_insertion_GPa": 0.66, "estimated_change_at_a_relaxed_volume_eV": {"solution_energy": -0.01, "barrier": -0.01}, "at_the_top": {"neighbours": {"N": {"count": 5, "shortest_Å": 2.17, "mean_Å": 2.38}, "Si": {"count": 1, "shortest_Å": 3.29, "mean_Å": 3.29}, "Ti": {"count": 9, "shortest_Å": 2.86, "mean_Å": 3.29}}, "charge_e": 1.93, "volume_Å³": 14.1, "moment_μB": 0.0, "cell's_moment_μB": 0.1, "atoms_near": "N 0.20 -1.83 -1.15; N 1.12 1.42 1.22; N 1.02 -1.42 1.54; N -1.56 0.68 -1.71; N 1.23 1.60 -1.94; Ti -1.07 2.14 1.56; Ti -1.32 -1.18 -2.30; N -2.42 -1.52 -0.54; Ti 2.12 -2.00 -0.15; Ti 1.30 0.05 2.80; N -0.35 3.21 -0.09; Si -1.52 -0.29 2.90; Ti -3.31 0.19 -0.16; Si 2.73 0.84 -1.78; N 2.70 -0.88 -1.81; Ti -1.95 2.65 -1.16; Si 2.88 1.59 1.17; N -1.58 -1.96 2.43; N -2.83 1.96 0.62"}, "moving_most_across_the_top": "the guest", "at_the_end": {"neighbours": {"N": {"count": 4, "shortest_Å": 2.14, "mean_Å": 2.17}, "Si": {"count": 2, "shortest_Å": 2.66, "mean_Å": 2.96}, "Ti": {"count": 7, "shortest_Å": 2.88, "mean_Å": 2.98}}, "charge_e": 1.8, "volume_Å³": 13.7, "moment_μB": 0.1, "cell's_moment_μB": 0.5}, "jump_Å": 2.21, "neighbours_left_behind": 10, "other_atoms_that_moved_over_1_Å": ["Ti 1.7", "Si 1.1"], "band": [[0.0, 0.0], [0.0, 0.13], [0.1, 0.49], [0.1, 1.1], [0.1, 1.52], [0.1, 1.52], [0.2, 1.59], [0.4, 1.62], [1.0, 1.94], [1.8, 1.27], [2.2, 0.97]], "other_bands'_tops_eV": ["2.03", "2.91 (unfinished)", "3.79 (unfinished)"], "moved_with_spin": false, "rise_in_the_cell's_pressure_from_start_to_top_GPa": -1.65}}, {"cell": 2, "solution_energy_eV": {"r²SCAN": -2.43, "PBEsol": -2.86, "RPBE": -2.21}, "barrier_eV": {"r²SCAN": 2.17, "PBEsol": 1.98, "RPBE": 1.94}, "top_over_the_element_eV": {"r²SCAN": -0.26, "PBEsol": -0.88, "RPBE": -0.26}, "end_over_start_eV": {"r²SCAN": 1.77, "PBEsol": 1.52, "RPBE": 1.6}, "log10_of_the_hop's_rate_per_s": {"100 °C": {"r²SCAN": -16.5, "PBEsol": -13.9, "RPBE": -13.4, "spread": 3.1}, "400 °C": {"r²SCAN": -3.1, "PBEsol": -1.7, "RPBE": -1.4, "spread": 1.7}}, "host_settled_by_eV": {"r²SCAN": 0.22}, "in_r²SCAN": {"start's_distance_from_the_void_Å": 2.1, "at_the_start": {"neighbours": {"N": {"count": 4, "shortest_Å": 2.07, "mean_Å": 2.18}, "Si": {"count": 3, "shortest_Å": 2.71, "mean_Å": 3.02}, "Ti": {"count": 8, "shortest_Å": 2.72, "mean_Å": 3.16}}, "charge_e": null, "moment_μB": 0.0, "atoms_near": "N 0.51 -1.72 -1.02; N 0.67 1.64 -1.27; N 2.05 0.24 0.71; N -0.20 -0.34 2.26; Si -2.70 0.11 0.22; Ti 1.00 1.34 2.16; Ti 2.56 -1.32 -0.51; Ti -1.58 -2.23 -1.39; Si 0.63 1.03 -2.91; Ti 0.57 -3.10 0.47; Si -1.96 2.01 1.52; Ti 1.80 -1.34 2.32; Ti 2.25 2.32 -0.22; Ti -0.53 3.21 -0.62; Ti -1.24 -2.00 2.70"}, "host_atoms_displaced_over_1_Å_at_the_start": {"Ti": 1}, "rise_in_the_cell's_pressure_on_insertion_GPa": 1.02, "estimated_change_at_a_relaxed_volume_eV": {"solution_energy": -0.03, "barrier": -0.01}, "at_the_top": {"neighbours": {"N": {"count": 4, "shortest_Å": 2.06, "mean_Å": 2.31}, "Si": {"count": 3, "shortest_Å": 2.62, "mean_Å": 2.63}, "Ti": {"count": 5, "shortest_Å": 2.92, "mean_Å": 3.1}}, "charge_e": 1.89, "volume_Å³": 13.0, "moment_μB": 0.0, "atoms_near": "N -0.40 -1.52 -1.34; N 0.66 1.17 -1.93; N -0.98 2.16 0.31; N 2.14 1.15 0.22; Si -2.50 -0.33 0.68; Si -0.78 -0.84 2.36; Si 2.22 0.47 -1.37; Ti -0.87 0.09 -2.78; Ti 0.92 2.63 1.06; Ti -0.22 -2.95 0.37; N 1.82 -2.44 0.62; Ti -0.54 2.72 -1.47; Ti -2.40 -2.06 -1.42; Si -0.57 1.36 3.21"}, "moving_most_across_the_top": "Si, 2.6 Å from the guest", "at_the_end": {"neighbours": {"N": {"count": 4, "shortest_Å": 2.08, "mean_Å": 2.31}, "Si": {"count": 3, "shortest_Å": 2.64, "mean_Å": 2.69}, "Ti": {"count": 5, "shortest_Å": 2.94, "mean_Å": 3.1}}, "charge_e": 1.91, "volume_Å³": 13.0, "moment_μB": 0.0}, "jump_Å": 2.24, "neighbours_left_behind": 10, "other_atoms_that_moved_over_1_Å": ["Si 1.5", "Si 1.3"], "band": [[0.0, 0.0], [0.7, 0.55], [1.3, 0.75], [1.8, 0.46], [1.9, 1.64], [2.2, 2.18], [2.2, 1.81]], "other_bands'_tops_eV": ["3.14 (unfinished)", "3.32 (unfinished)", "3.56 (unfinished)"], "proposed_paths_that_gave_no_band": 1, "moved_with_spin": false, "rise_in_the_cell's_pressure_from_start_to_top_GPa": 0.25}}, {"cell": 2, "no_barrier": "Its band didn't settle on a saddle.", "doubts": ["Some of these results are doubtful; see the notes after them."], "solution_energy_eV": {"r²SCAN": -0.38, "PBEsol": -1.13, "RPBE": -0.22}, "host_settled_by_eV": {"r²SCAN": 1.76}, "in_r²SCAN": {"start's_distance_from_the_void_Å": 0.4, "at_the_start": {"neighbours": {"N": {"count": 6, "shortest_Å": 2.17, "mean_Å": 2.31}, "Si": {"count": 1, "shortest_Å": 2.66, "mean_Å": 2.66}, "Ti": {"count": 10, "shortest_Å": 2.62, "mean_Å": 3.19}}, "charge_e": 1.89, "volume_Å³": 12.1, "moment_μB": 0.0, "atoms_near": "N -0.38 1.96 -0.83; N -0.33 0.51 2.10; N 1.90 0.88 0.78; N -2.07 -0.41 -0.75; N 1.69 -1.63 0.30; Ti -2.24 0.18 1.35; Si 2.61 -0.33 -0.33; N 0.40 -1.34 -2.27; Ti 1.70 -0.56 2.34; N 2.30 0.54 -1.86; Ti 0.38 -2.91 -0.75; Ti 1.61 2.52 -0.52; Ti -2.35 1.45 -1.28; Ti -1.47 -1.51 -2.30; Ti 0.98 2.24 2.24; Si 1.17 0.02 -3.11; N -2.88 1.95 0.49; Ti -2.78 -2.15 -0.06; Ti -0.89 -2.71 2.12"}, "host_atoms_displaced_over_1_Å_at_the_start": {"N": 4, "Ti": 2}, "rise_in_the_cell's_pressure_on_insertion_GPa": 0.35, "estimated_change_at_a_relaxed_volume_eV": {"solution_energy": -0.01}}, "notes_on_the_results": {"doubts": ["The host settled by 1.8 eV around this guest, so its cell is no longer quite the one that other guests met."]}}, {"cell": 3, "doubts": ["Some of these results are doubtful; see the notes after them."], "solution_energy_eV": {"r²SCAN": -0.58, "PBEsol": -1.1, "RPBE": -0.28}, "barrier_eV": {"r²SCAN": 1.19, "PBEsol": 1.17, "RPBE": 1.05}, "top_over_the_element_eV": {"r²SCAN": 0.6, "PBEsol": 0.08, "RPBE": 0.77}, "end_over_start_eV": {"r²SCAN": 1.17, "PBEsol": 1.17, "RPBE": 1.08}, "log10_of_the_hop's_rate_per_s": {"100 °C": {"r²SCAN": -3.1, "PBEsol": -2.9, "RPBE": -1.2, "spread": 1.9}, "400 °C": {"r²SCAN": 4.3, "PBEsol": 4.4, "RPBE": 5.3, "spread": 1.0}}, "in_r²SCAN": {"start's_distance_from_the_void_Å": 0.5, "at_the_start": {"neighbours": {"N": {"count": 5, "shortest_Å": 2.13, "mean_Å": 2.28}, "Si": {"count": 1, "shortest_Å": 2.86, "mean_Å": 2.86}, "Ti": {"count": 9, "shortest_Å": 2.81, "mean_Å": 3.07}}, "charge_e": 1.54, "volume_Å³": 14.2, "moment_μB": 0.0, "atoms_near": "N 1.96 -0.47 -0.69; N -2.18 0.41 0.03; N 0.52 1.22 1.79; N -0.40 1.51 -1.70; N 0.30 -1.54 1.95; Ti -2.35 -1.45 -0.54; Ti 2.52 1.09 0.70; Si 0.17 -0.10 2.86; Ti 1.49 1.07 -2.22; Ti -1.81 1.40 1.81; Ti 0.33 2.97 -0.20; Ti 0.64 -2.01 -2.15; N -1.50 -1.83 -2.35; Ti -2.24 2.25 -1.05; Ti 0.12 -3.20 0.98; N 2.31 2.50 -0.77; Ti -1.21 -0.02 -3.29; N -1.51 -0.22 3.22; N -2.52 -2.20 1.22"}, "host_atoms_displaced_over_1_Å_at_the_start": {}, "rise_in_the_cell's_pressure_on_insertion_GPa": 0.66, "estimated_change_at_a_relaxed_volume_eV": {"solution_energy": -0.01, "barrier": -0.05}, "at_the_top": {"neighbours": {"N": {"count": 4, "shortest_Å": 2.08, "mean_Å": 2.24}, "Si": {"count": 1, "shortest_Å": 2.79, "mean_Å": 2.79}, "Ti": {"count": 8, "shortest_Å": 2.5, "mean_Å": 3.04}}, "charge_e": 1.31, "volume_Å³": 16.6, "moment_μB": 0.0, "atoms_near": "N 0.82 0.34 -1.89; N -1.13 -0.83 1.64; N 1.50 0.10 1.66; N -0.81 1.98 1.26; Ti 1.22 2.17 0.24; Ti -1.29 -2.42 0.50; Si -1.26 0.74 2.38; Ti 2.71 -0.09 -1.34; N 0.60 -2.81 1.03; Ti 2.36 -1.64 1.04; Ti -0.80 -1.15 -2.72; N -0.98 -2.73 -1.43; Ti 0.41 -1.32 2.93; Ti 1.00 -2.92 -1.14; Ti -0.10 1.99 -2.72; N 3.09 1.69 -0.33"}, "moving_most_across_the_top": "N, 2.2 Å from the guest", "at_the_end": {"neighbours": {"N": {"count": 5, "shortest_Å": 2.11, "mean_Å": 2.34}, "Si": {"count": 1, "shortest_Å": 2.78, "mean_Å": 2.78}, "Ti": {"count": 9, "shortest_Å": 2.55, "mean_Å": 3.07}}, "charge_e": 1.35, "volume_Å³": 15.6, "moment_μB": 0.0}, "jump_Å": 2.08, "neighbours_left_behind": 7, "other_atoms_that_moved_over_1_Å": [], "band": [[0.0, 0.0], [0.2, 0.3], [0.7, 0.4], [1.1, 0.63], [1.6, 0.84], [1.8, 0.51], [1.7, 0.85], [1.8, 1.22], [2.1, 1.17]], "other_bands'_tops_eV": ["1.63 (unfinished)", "1.95 (unfinished)", "2.63 (unfinished)"], "moved_with_spin": false, "rise_in_the_cell's_pressure_from_start_to_top_GPa": 0.87}, "notes_on_the_results": {"doubts": ["The end lies under 0.05 eV below the top, on the band or in the single points, so the guest may fall straight back."]}}, {"cell": 3, "solution_energy_eV": {"r²SCAN": -2.67, "PBEsol": -3.21, "RPBE": -2.17}, "barrier_eV": {"r²SCAN": 1.93, "PBEsol": 1.89, "RPBE": 1.67}, "top_over_the_element_eV": {"r²SCAN": -0.74, "PBEsol": -1.33, "RPBE": -0.5}, "end_over_start_eV": {"r²SCAN": 1.85, "PBEsol": 1.69, "RPBE": 1.56}, "log10_of_the_hop's_rate_per_s": {"100 °C": {"r²SCAN": -13.2, "PBEsol": -12.6, "RPBE": -9.6, "spread": 3.6}, "400 °C": {"r²SCAN": -1.3, "PBEsol": -1.0, "RPBE": 0.7, "spread": 2.0}}, "host_settled_by_eV": {"r²SCAN": 0.06}, "in_r²SCAN": {"start's_distance_from_the_void_Å": 2.3, "at_the_start": {"neighbours": {"N": {"count": 6, "shortest_Å": 2.08, "mean_Å": 2.21}, "Si": {"count": 1, "shortest_Å": 2.79, "mean_Å": 2.79}, "Ti": {"count": 8, "shortest_Å": 2.81, "mean_Å": 3.06}}, "charge_e": 2.24, "volume_Å³": 10.7, "moment_μB": 0.0, "cell's_moment_μB": 0.6, "atoms_near": "N 0.08 -1.68 1.23; N 1.92 -0.54 -0.81; N -0.72 -1.24 -1.65; N -0.09 1.87 -1.20; N -2.16 0.62 0.42; N 0.39 1.52 1.70; Si -1.78 2.02 -0.73; Ti 1.93 1.33 -1.56; Ti 0.88 -0.07 2.86; Ti 2.10 -2.05 0.60; Ti -0.63 -2.92 -0.35; Ti -2.65 -0.80 -1.25; Ti 1.07 -1.78 -2.36; Ti -1.56 1.55 2.30; Ti 0.53 3.24 0.39; N 2.61 -0.70 2.09; N 2.35 2.59 -0.09"}, "host_atoms_displaced_over_1_Å_at_the_start": {"N": 1, "Ti": 3}, "rise_in_the_cell's_pressure_on_insertion_GPa": 0.12, "estimated_change_at_a_relaxed_volume_eV": {"solution_energy": 0.01, "barrier": 0.04}, "at_the_top": {"neighbours": {"N": {"count": 5, "shortest_Å": 2.08, "mean_Å": 2.25}, "Ti": {"count": 9, "shortest_Å": 2.66, "mean_Å": 3.05}}, "charge_e": 1.96, "volume_Å³": 11.9, "moment_μB": 0.0, "cell's_moment_μB": 1.1, "atoms_near": "N 0.73 -1.40 1.35; N -1.53 0.94 1.09; N 0.08 -1.31 -1.67; N 0.49 1.93 -0.82; Ti -0.07 0.43 -2.63; Ti -1.18 -0.82 2.27; N 2.23 1.19 1.21; Ti 2.37 1.22 -0.87; Ti 0.22 -2.86 -0.23; N -1.85 1.18 -1.96; N -1.71 -2.34 0.50; Ti -1.38 2.62 -0.41; Ti 2.61 -0.80 1.40; Ti -0.66 2.22 2.37; Ti 2.19 -1.60 -2.06; N 0.00 0.44 3.40; N 2.05 0.35 -2.77"}, "moving_most_across_the_top": "the guest", "at_the_end": {"neighbours": {"N": {"count": 5, "shortest_Å": 2.06, "mean_Å": 2.17}, "Ti": {"count": 10, "shortest_Å": 2.68, "mean_Å": 3.04}}, "charge_e": 1.89, "volume_Å³": 11.7, "moment_μB": 0.0, "cell's_moment_μB": 1.0}, "jump_Å": 2.54, "neighbours_left_behind": 9, "other_atoms_that_moved_over_1_Å": ["N 1.0"], "band": [[0.0, 0.0], [0.0, -0.02], [0.3, 0.55], [1.0, 1.32], [1.6, 1.64], [2.2, 1.85], [2.5, 1.75]], "other_bands'_tops_eV": ["3.24", "1.84 (to no well)", "3.78 (unfinished)", "3.95 (unfinished)"], "moved_with_spin": false, "rise_in_the_cell's_pressure_from_start_to_top_GPa": 0.94}}], "run_times": ["a search for paths on the learned potential PET-MAD-S 1.6 (121 atoms): 2,281 s on 16 vCPUs (AMD EPYC).", "r²SCAN relaxations and elastic bands in our DFT code, for a guest in a void, 17 runs (121 atoms): 27 to 103 s each on one H100.", "searches for saddles and their ends with a learned potential, and not DFT, 9 runs (121 atoms): 26 to 127 s each on one shared H100.", "searches for lower electronic states, and single points in r²SCAN, PBEsol and RPBE, in our DFT code, 10 runs (120 to 121 atoms): 34 to 156 s each on one H100.", "a search for paths on the learned potential PET-MAD-S 1.6, 2 runs (121 atoms): 1,310 to 2,238 s each on 4 vCPUs (AMD EPYC).", "r²SCAN relaxation of an element's crystal in our DFT code (2 atoms): 15 s on 8 vCPUs (AMD EPYC).", "PBEsol relaxation of an element's crystal in our DFT code (2 atoms): 10 s on 8 vCPUs (AMD EPYC).", "RPBE relaxation of an element's crystal in our DFT code (2 atoms): 11 s on 8 vCPUs (AMD EPYC).", "searches for lower electronic states, and single points in r²SCAN, PBEsol and RPBE, in our DFT code, 2 runs (120 atoms): 40 to 43 s each on one H200."]}